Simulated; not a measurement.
{"film": "amorphous SiO₂ of low density", "guest": "W", "charge": "0", "method": "Plane-wave PAW DFT in our DFT code, at Γ, in fixed periodic cells with one added atom of the guest. Many starts were proposed by a learned potential, and r²SCAN found every structure here, with a cutoff of 330 eV, coarse grids and a held total spin. Energies are single points at those structures, with a free spin and the program's search for lower electronic states, in r²SCAN, r²SCAN+rVV10 and PBEsol at 570 eV, and in HSE06 and DD-PBE0 at 510 eV. (The cutoffs are smooth, and the program's warnings quote their upper ends, 10% higher.) Another method may prefer another site, spin or path than r²SCAN's. DD-PBE0 is PBE0 with 1/ε∞ of exact exchange, here 0.51. A full shell with a wide gap was tested for a magnetic state only in r²SCAN. There is no spin–orbit coupling, and no thermal or zero-point term. A cell's highest filled and lowest empty Kohn–Sham levels are given where they lie at the guest, shifted for its images, which can put them outside the gap.", "cells": "The film is modelled by 5 periodic cells, with no surface, which were chosen from 12 for a low energy and a wide gap. Each was built from chosen groups, with no dangling bond, by Wooten, Winer and Weaire's bond switching on our own rough springs, at a chosen 1.8 g/cm³, so its chemistry is assumed, and a deposited film has more defects. The learned potential PET-MAD-S 1.6 then relaxed each, with or without a brief anneal, and kept whichever of 60 or more local disturbances lowered it, and r²SCAN+rVV10 relaxed it to zero stress. This record uses 2 of them.", "check_against_measurements": "This film and charge haven't been checked. In the method's main check, which it missed, singly charged ions' barriers in SiO₂ and As₂Se₃ were about a quarter too low. Six looser comparisons were from 56% too low to 31% too high, and four disputed or doubtful measurements were missed by factors of 2 to 9.", "known_errors": "Cells' barriers scatter by a median 21% of their mean. A missed chain leaves a barrier too high, and a missed site too low. Searched twice as hard from another seed, 11 barriers under 2.8 eV moved by a mean of 7% (37% at worst). Higher ones are usually too high: 11 moved by a mean of 12% (39% at worst), mostly downwards. The RPA, at r²SCAN's structures, differed from 113 full shells' barriers by a mean of 4%, and VASP's r²SCAN from 14 barriers by 1%. In cells four times as large, 9 barriers at charge +1 moved by a mean of 1.4%, and 3 other saddles weren't found again. Real films have rarer and deeper traps, and other defects, than a few small cells do.", "film_alone": {"atoms_in_a_cell": {"Si": 36, "O": 72}, "density_g_per_cm3": 1.97, "r²SCAN_permittivity_at_Γ_as_a_median_of_three_cells": {"static": 3.31, "optical": 1.98}, "gap_at_Γ_eV": {"r²SCAN": 6.48, "r²SCAN+rVV10": 6.36, "PBEsol": 5.73, "HSE06": 7.53, "DD-PBE0": 10.99}}, "definitions": "A cell's barrier is the highest top on the lowest chain of hops found that takes the guest from its lowest site to a site at least 10 Å away, and counts from the lowest site. The search, in r²SCAN, pulled the guest from the low sites in many directions, ran elastic bands between some of them, converged the saddles that mattered, and relaxed to both sides of each. The other methods were run only at the first site and r²SCAN's one or two highest tops, so they can miss their own highest. It's that atom's own barrier, with no field and no other defect. The charge is the whole cell's, and the barrier has no correction for its images. The film's strain energy is that of its atoms as they stand, with the guest taken away, over the untouched film. Its lasting change compares the last site with the first, each emptied and relaxed. Two of the film's atoms count as bonded up to 0.33 Å over their covalent radii's sum, unless both are Si, Ge, B or P and they share two or more N, O or C neighbours. A bond is listed as broken or made only if their distance also changes by over 0.5 Å, and a metal's contacts with metals, Si or Ge aren't listed.", "this_charge's_mean_energy_over_the_stablest_at_mid-gap_eV": {"r²SCAN": 0.0, "HSE06": 0.0}, "mean_barrier_eV": {"r²SCAN+rVV10": 4.09, "PBEsol": 4.13, "HSE06": 4.37, "DD-PBE0": 4.38}, "methods_spread_percent_of_r²SCAN's": 7, "methods_agree_on_the_cells'_order": true, "rates": {"about": "log₁₀ of the rate a second of such a move, from each method's mean barrier, with an assumed prefactor of 10¹³ a second, no field, and the film and the charge unchanged. An error of 0.2 eV is 1.5 powers of ten at 400 °C.", "100 °C": {"r²SCAN": -43.3, "r²SCAN+rVV10": -42.2, "PBEsol": -42.8, "HSE06": -46.0, "DD-PBE0": -46.2, "r²SCAN's_slowest_and_fastest_cells": [-48.5, -38.3]}, "400 °C": {"r²SCAN": -18.2, "r²SCAN+rVV10": -17.6, "PBEsol": -17.9, "HSE06": -19.7, "DD-PBE0": -19.8, "r²SCAN's_slowest_and_fastest_cells": [-21.1, -15.4]}}, "by_cell": {"cell 1": {"search": "10 paths that a learned potential proposed, 351 pulls (141 of them drawing together atoms of the film that had lost a bond) and 23 bands met 279 sites and 37 converged saddles, in 22,635 force calls, of which the last 7,868 gained little or nothing.", "barrier_eV": {"r²SCAN+rVV10": 4.42, "PBEsol": 4.11, "HSE06": 4.88, "DD-PBE0": 5.23}, "r²SCAN": {"lowest_site": {"film's_bonds_changed": {"broken": {"Si–O": 2}}, "neighbours_Å": "O 1.85, O 1.86, Si 2.49, Si 2.50", "guest's_Bader_charge_e": 1.14, "cell's_moment_μB": 0, "highest_filled_level": {"over_the_film's_valence_edge_eV": 3.06, "share_on_the_guest": 0.78}, "lowest_empty_level": {"over_the_film's_valence_edge_eV": 4.79, "share_on_the_guest": 0.6}, "film's_strain_energy_eV": 10.24, "atoms_within_3.6_Å_of_the_guest_xyz": "O 0.69 1.25 1.17; O -0.64 -1.17 -1.29; Si -2.06 0.19 1.39; Si 0.30 1.83 -1.68; Si 0.69 2.88 0.83; O 1.00 3.01 -0.75; O -2.20 -1.24 2.23; O -3.33 0.40 0.41; O 1.38 1.45 -2.85; Si -1.05 -2.42 -2.29; O -1.02 2.49 -2.35"}, "highest_top": {"distance_from_the_lowest_site_Å": 9.5, "film's_bonds_changed_since_then": {"broken": {"Si–O": 2}, "made": {"Si–O": 2}}, "neighbours_Å": "O 1.67, O 2.10, O 2.19, Si 2.54, Si 2.87", "guest's_Bader_charge_e": 1.25, "cell's_moment_μB": 0, "highest_filled_level": {"over_the_film's_valence_edge_eV": 3.01, "share_on_the_guest": 0.41}, "lowest_empty_level": {"over_the_film's_valence_edge_eV": 4.6, "share_on_the_guest": 0.62}, "film's_strain_energy_eV": 12.42, "atoms_within_3.6_Å_of_the_guest_xyz": "O -0.69 1.09 1.07; O 1.73 0.63 -1.00; O -0.08 -2.18 -0.15; Si 0.40 1.76 -1.79; Si -2.16 0.32 -1.87; O -1.00 1.40 -2.50; O 1.78 -1.77 -1.87; Si 2.73 -0.48 -1.72; O 0.57 3.11 -0.85; Si 0.70 -2.87 -1.49; O -1.49 -2.34 2.02; Si -0.46 -3.20 1.16; O 2.69 -2.01 1.10"}, "hops": [{"top_eV": 2.48, "neighbours_at_the_top_Å": "O 1.82, Si 2.29, O 2.38", "next_site_eV": 0.75, "neighbours_there_Å": "O 1.84, O 1.87, Si 2.52, Si 2.55", "guest_moves_Å": 2.5, "film's_largest_move_Å": 1.7}, {"top_eV": 4.33, "neighbours_at_the_top_Å": "O 1.78, O 2.04, Si 2.28, Si 3.09", "next_site_eV": 1.67, "neighbours_there_Å": "O 1.85, O 1.87, Si 2.25, Si 2.45", "guest_moves_Å": 2.2, "film's_largest_move_Å": 1.4}, {"top_eV": 3.06, "neighbours_at_the_top_Å": "O 1.79, Si 2.38", "next_site_eV": 1.21, "neighbours_there_Å": "O 1.68, O 1.91, Si 2.53, Si 2.57, Si 2.68", "guest_moves_Å": 2.5, "film's_largest_move_Å": 1.4, "lesser_sites_passed": 1}, {"top_eV": 3.77, "top_is": "the highest point of a pull or a band, as no saddle converged", "neighbours_at_the_top_Å": "O 1.94, Si 2.29, O 2.30, O 2.50, O 2.83", "next_site_eV": 3.4, "neighbours_there_Å": "O 1.92, O 2.27, O 2.33, Si 2.34, O 2.86, O 2.86", "guest_moves_Å": 2.7, "film's_largest_move_Å": 2.6, "lesser_sites_passed": 2}, {"top_eV": 3.63, "neighbours_at_the_top_Å": "O 2.18, O 2.20, Si 2.23, O 2.33, O 2.40", "next_site_eV": 0.9, "neighbours_there_Å": "O 1.67, O 2.19, Si 2.39, Si 2.49, O 2.68", "guest_moves_Å": 1.7, "film's_largest_move_Å": 1.7, "lesser_sites_passed": 2}, {"neighbours_at_the_top_Å": "O 1.67, O 2.10, O 2.19, Si 2.54, Si 2.87", "next_site_eV": 3.23, "neighbours_there_Å": "O 1.70, O 1.97, O 2.27, Si 2.45, O 2.48", "guest_moves_Å": 3.0, "film's_largest_move_Å": 1.6}], "film's_bonds_changed_at_the_end": {"broken": {"Si–O": 3}, "made": {"Si–O": 2, "Si–Si": 1}}, "lasting_change_in_the_film_eV": 7.75}}, "cell 2": {"search": "10 paths that a learned potential proposed, 223 pulls (64 of them drawing together atoms of the film that had lost a bond) and 22 bands met 191 sites and 30 converged saddles, in 17,167 force calls, of which the last 7,897 gained little or nothing.", "barrier_eV": {"r²SCAN": 3.8, "r²SCAN+rVV10": 3.77, "PBEsol": 4.14, "HSE06": 3.86, "DD-PBE0": 3.53}, "r²SCAN": {"lowest_site": {"film's_bonds_changed": {"broken": {"Si–O": 2}}, "neighbours_Å": "O 1.68, O 2.15, Si 2.37, Si 2.42, O 2.69", "guest's_Bader_charge_e": 1.08, "cell's_moment_μB": 0, "highest_filled_level": {"over_the_film's_valence_edge_eV": 3.22, "share_on_the_guest": 0.68}, "lowest_empty_level": {"over_the_film's_valence_edge_eV": 5.26, "share_on_the_guest": 0.56}, "film's_strain_energy_eV": 10.69, "atoms_within_3.6_Å_of_the_guest_xyz": "O 1.34 0.56 0.84; O -0.62 -0.43 -2.01; Si -1.93 1.06 0.89; Si -0.45 -1.80 1.56; O -2.62 0.29 -0.53; Si -2.29 0.02 -2.08; Si 0.46 -0.71 -3.27; O 0.79 -2.87 1.63; O -1.78 -2.72 1.15; O -0.66 -1.42 3.16; O 1.45 0.57 -3.17; O -2.25 2.66 0.71"}, "highest_top": {"distance_from_the_lowest_site_Å": 4.4, "film's_bonds_changed_since_then": {"broken": {"Si–O": 2}, "made": {"Si–O": 2}}, "neighbours_Å": "O 1.97, O 2.03, Si 2.26", "guest's_Bader_charge_e": 0.86, "cell's_moment_μB": 2.0, "guest's_Hirshfeld_moment_μB": 1.96, "highest_filled_level": {"over_the_film's_valence_edge_eV": 3.85, "share_on_the_guest": 0.45}, "lowest_empty_level": {"over_the_film's_valence_edge_eV": 4.81, "share_on_the_guest": 0.62}, "film's_strain_energy_eV": 9.51, "atoms_within_3.6_Å_of_the_guest_xyz": "O 1.39 -0.77 -1.17; O 1.12 1.69 -0.01; Si 1.71 -0.55 1.38; O -0.88 0.13 2.98; Si 0.96 2.93 1.03; O 0.19 2.35 2.32; O 1.81 0.23 2.87; Si 0.45 1.06 3.26; Si 2.14 -0.96 -2.57; O 3.22 -1.13 1.11"}, "hops": [{"top_eV": 2.87, "neighbours_at_the_top_Å": "O 1.89, O 1.90, Si 2.18, O 2.25", "next_site_eV": 1.11, "neighbours_there_Å": "O 1.84, O 1.87, O 1.92, Si 2.32", "guest_moves_Å": 2.1, "film's_largest_move_Å": 2.3}, {"top_eV": 3.09, "neighbours_at_the_top_Å": "O 1.88, O 1.93, Si 2.18", "next_site_eV": 2.02, "neighbours_there_Å": "O 1.84, O 1.85, Si 2.29", "guest_moves_Å": 1.4, "film's_largest_move_Å": 1.9, "lesser_sites_passed": 1}, {"top_eV": 3.8, "top_is": "the highest point of a pull or a band, as no saddle converged", "neighbours_at_the_top_Å": "O 1.97, O 2.03, Si 2.26", "next_site_eV": 1.07, "neighbours_there_Å": "O 1.82, O 1.87, Si 2.46, Si 2.65", "guest_moves_Å": 2.8, "film's_largest_move_Å": 1.4, "lesser_sites_passed": 1}, {"top_eV": 2.63, "neighbours_at_the_top_Å": "O 2.21, O 2.27, O 2.31, Si 2.39", "next_site_eV": 1.93, "neighbours_there_Å": "O 1.88, O 1.89, Si 2.46, Si 2.53", "guest_moves_Å": 1.3, "film's_largest_move_Å": 1.4, "lesser_sites_passed": 1}, {"top_eV": 3.01, "neighbours_at_the_top_Å": "O 2.15, O 2.29", "next_site_eV": 2.25, "neighbours_there_Å": "O 1.80, O 2.22, Si 2.46", "guest_moves_Å": 3.4, "film's_largest_move_Å": 1.2, "lesser_sites_passed": 2}, {"top_eV": 2.44, "neighbours_at_the_top_Å": "O 1.78, Si 2.35", "next_site_eV": 1.81, "neighbours_there_Å": "O 1.81, O 2.12, Si 2.40", "guest_moves_Å": 3.6, "film's_largest_move_Å": 1.7, "lesser_sites_passed": 2}], "film's_bonds_changed_at_the_end": {"broken": {"Si–O": 1}, "made": {"Si–O": 2}}, "lasting_change_in_the_film_eV": 0.0}}}, "doubts": ["Some of these results are doubtful; see the notes after them."], "notes_on_the_results": {"doubts": ["In cell 1 the guest leaves the film damaged, so a lower way probably exists, which may be a collective one.", "At the highest top in cell 2, the state in r²SCAN, r²SCAN+rVV10, PBEsol, HSE06 and DD-PBE0 has a moment of about 2 μB, but the structure was found with 0.", "The highest top in cell 2 is the highest point of a pull or a band, as no saddle converged, so it's rough.", "In cell 2 the single points put the barrier far from the search's own, so an electronic state probably differs."]}, "run_times": ["further relaxations at one charge, in r²SCAN at the searches' cutoff, in our DFT code, 2 runs (109 atoms): 107 to 240 s each on one H100.", "a stretch of the search for hops, in r²SCAN at the searches' cutoff, in our DFT code, 4 runs (109 atoms): 390 to 2,001 s each on one H100.", "searches for saddles and their ends with a learned potential, and not DFT, 4 runs (109 atoms): 291 to 612 s each on one shared H100.", "saddles from proposed paths, in r²SCAN at the searches' cutoff, in our DFT code, 2 runs (109 atoms): 444 to 525 s each on one H100.", "bands that could complete a lower chain, in r²SCAN at the searches' cutoff, in our DFT code, 2 runs (109 atoms): 47 to 84 s each on one H100.", "single points in r²SCAN, with the search for lower states, in our DFT code, 7 runs (108 to 109 atoms): 61 to 2,828 s each on 8 vCPUs (AMD EPYC 9755).", "single points in r²SCAN, then r²SCAN+rVV10, then PBEsol, with the search for lower states, in our DFT code, 4 runs (109 atoms): 284 to 570 s each on 8 vCPUs (AMD EPYC 9755).", "single points in HSE06, then DD-PBE0, with the search for lower states, in our DFT code, 4 runs (109 atoms): 47 to 63 s each on one H100.", "relaxations of the film with the guest taken out, in r²SCAN at the searches' cutoff, in our DFT code, 2 runs (108 atoms): 262 to 387 s each on 4 vCPUs (AMD EPYC 9755)."]}